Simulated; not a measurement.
{"formula": "YFeO3", "space_group": "Pnma", "property": "the phonon spectrum, its stability, and the vibrational entropy and zero-point energy", "method": {"name": "harmonic phonons, starting from the crystal as relaxed in r²SCAN+U (U = 2.5 eV on Fe)", "program": "dft", "settings": {"functional": "PBEsol"}, "run_in": "PBEsol", "as_run": ["The crystal was first relaxed again in that method, from 11.29 to 10.96 Å³ per atom. Its largest moment there is 3.44 μB, where r²SCAN+U gave 3.94.", "The LO–TO splitting is from Born charges and ε∞ found by perturbation theory with PBEsol."], "by_quantity": ["standard entropy: PBEsol, harmonic, at 298 K, on the crystal relaxed again in that", "heat capacity: PBEsol, harmonic, at constant volume, at 298 K, on the crystal relaxed again in that", "highest phonon at Γ without LO–TO splitting: PBEsol, harmonic, on the crystal relaxed again in that"], "in_general": "Force constants come from frozen waves, after relaxing the crystal again if the functional is another, and the LO–TO splitting from Born charges. Anharmonicity is left out, so a structure that heat keeps stable can have imaginary modes. Soft modes depend strongly on the cell, and therefore on the functional. Nine in ten simple crystals' entropies lie within 6% of measured ones (76 tests; CRC Handbook; Robie and Hemingway, 1995). The DFT code gives the forces and Born charges. Our own scripts find the force constants and frequencies at the calculated wavevectors. phonopy interpolates between them, and the scripts sum over its modes."}, "notes": ["Dispersion: every mode's frequency in cm⁻¹ along three lines from Γ, in the reciprocal axes of the conventional cell, up to the wave that doubles the primitive cell. A point with * is interpolated. At ζ = 0 the modes have the field of a long wave along that line."], "structure": {"cell": {"a": 5.601, "b": 7.629, "c": 5.285}, "sites": [["Y", "4c", 0.0687, 0.25, 0.4811], ["Fe", "4a", 0, 0, 0], ["O", "4c", 0.459, 0.25, 0.6127], ["O", "8d", 0.1958, 0.558, 0.6929]], "relaxed_in": "r²SCAN+U (U = 2.5 eV on Fe)", "starting_structure": "a measured one from the Crystallography Open Database"}, "values": {"has_no_imaginary_phonon_by_PBEsol": true, "lowest_optical_phonon_at_Γ_(negative_if_imaginary)_by_PBEsol_in_cm⁻¹": 85, "highest_phonon_at_Γ_without_the_LO_shift_by_PBEsol_in_cm⁻¹": 558, "lowest_phonon_among_the_waves_that_double_the_cell_(negative_if_imaginary)_by_PBEsol_in_cm⁻¹": 63, "most_imaginary_phonon_(negative_or_0_if_there_is_none)_by_PBEsol_in_cm⁻¹": 0, "top_of_the_phonon_spectrum_by_PBEsol_in_cm⁻¹": 567, "mean_phonon_frequency_by_PBEsol_in_cm⁻¹": 311, "ratio_of_the_lowest_phonon_gap's_upper_edge_to_its_lower_(1_if_there_is_no_gap)_by_PBEsol": 1, "zero-point_energy_by_PBEsol_in_meV_per_atom": 57.8, "vibrational_entropy_at_298_K_by_PBEsol_in_J/(K·mol_of_atoms)": 20.8, "harmonic_heat_capacity_at_298_K_by_PBEsol_in_J/(K·mol_of_atoms)": 20.3}, "notes_on_the_results": {"notes": ["Harmonic phonons with PBEsol, by frozen waves at 8 distinct wavevectors, interpolated by phonopy from a superlattice that is at least 10 Å across. The crystal was first relaxed again in that method, from 11.29 to 10.96 Å³ per atom. Its largest moment there is 3.44 μB, where r²SCAN+U gave 3.94. The LO–TO splitting is from Born charges and ε∞ found by perturbation theory with PBEsol.", "Structure in PBEsol: {\"group\": \"Pnma\", \"cell\": {\"a\": 5.601, \"b\": 7.512, \"c\": 5.21}, \"sites\": [[\"Y\", \"4c\", 0.0741, 0.25, 0.4789], [\"Fe\", \"4a\", 0, 0, 0], [\"O\", \"4c\", 0.4606, 0.25, 0.6123], [\"O\", \"8d\", 0.1936, 0.5572, 0.6915]]} Neighbours: Y has 8 O at 2.22 to 2.65 Å [1 more O at 3.15 Å]. Fe has 6 O (2 at 1.98, 2 at 1.99 and 2 at 2.03 Å) [FeO₆ octahedron]. O1 has 2 Fe at 1.98 Å (143° apart) and 2 Y at 2.22 and 2.27 Å. O2 has 2 Fe at 1.99 and 2.03 Å (144° apart) and 3 Y (1 at 2.27, 1 at 2.46 and 1 at 2.65 Å). The shortest Y–Fe distance is 3.04 Å, Y–Y 3.68 Å and Fe–Fe 3.76 Å.", "Stability: no mode is imaginary at the wavevectors that were calculated, and the interpolation finds none between them, though it can miss a weak instability to a uniform strain.", "At Γ the optical modes are at 85, 103, 112, 140, 144, 147, 153, 154, 161, 170, 175, 175, 175, 192, 199, 202, 211, 211, 228, 261, 268, 268, 275, 277, 280, 298, 308, 310, 323, 324, 327, 332, 336, 345, 346, 346, 348, 358, 379, 383, 409, 423, 454, 469, 469, 480, 482, 493, 499, 500, 514, 516, 517, 519, 526, 533 and 558 cm⁻¹. That is without the field of a longitudinal wave, which raises no mode above the highest. The whole spectrum's top is 567 cm⁻¹.", "On the zone's boundary, where a wave doubles the cell, the lowest mode at each point is 63 cm⁻¹ at q = (1/2, 0, 1/2), 74 cm⁻¹ at q = (0, 1/2, 0), 75 cm⁻¹ at q = (0, 0, 1/2), 79 cm⁻¹ at q = (1/2, 0, 0), 80 cm⁻¹ at q = (1/2, 1/2, 0), 84 cm⁻¹ at q = (0, 1/2, 1/2) and 91 cm⁻¹ at q = (1/2, 1/2, 1/2). The softest has 62% of its kinetic energy on Y, 24% on Fe and 14% on O. Y moves furthest. Here q is in the reciprocal axes of the conventional cell.", "The spectrum has no gap wider than 6 cm⁻¹.", "The mean frequency is 311 cm⁻¹. By element it is 172 for Y, 224 for Fe and 387 for O. At 298 K the root-mean-square displacement along one axis, averaged over all directions, is 0.075 Å for Y, 0.074 Å for Fe and 0.080 Å for O.", "The zero-point energy is 57.8 meV per atom, and the vibrational free energy, with it, is 29 meV per atom at 298 K, −62 at 600 K and −241 at 1000 K. At 298 K the entropy is 20.8 and the heat capacity at constant volume 20.3 J/(K·mol of atoms), which is 81% of 3R. These leave out anharmonicity, thermal expansion and the spins' part.", "Along (ζ, 0, 0), ζ = 0: 0 (×3), 85, 103, 112, 140, 144, 147, 153, 154, 161, 170, 175, 175, 192, 194, 199, 202, 211, 211, 247, 261, 268, 268, 275, 277, 296, 308, 310, 323, 324, 326, 332, 336, 345, 346 (×2), 348, 358, 379, 380, 383, 423, 454, 461, 469, 469, 480, 482, 493, 499, 514, 516, 517, 519, 526, 533, 540, 558; ζ = 1/4*: 46, 61, 89, 97, 98, 119, 123, 138, 142, 145, 155, 163, 168, 171, 184, 189, 194, 208, 209, 222, 224, 252, 258, 260, 261, 262, 285, 287, 301, 317, 324, 326, 326, 328, 329, 341, 347, 353, 363, 371, 385, 393, 395, 420, 443, 453, 458, 462, 467, 490, 500, 503, 510, 513, 522, 529, 531, 538, 541, 558; ζ = 1/2: 79 (×2), 86 (×2), 120 (×2), 128 (×2), 150 (×2), 151 (×2), 164 (×2), 200 (×2), 221 (×2), 225 (×2), 231 (×2), 235 (×2), 267 (×2), 284 (×2), 308 (×2), 316 (×2), 326 (×2), 335 (×2), 353 (×2), 385 (×2), 405 (×2), 426 (×2), 432 (×2), 434 (×2), 477 (×2), 508 (×2), 514 (×2), 527 (×2), 542 (×2), 550 (×2).", "Along (0, ζ, 0), ζ = 0: 0 (×3), 85, 103, 112, 140, 145, 147, 154, 161, 170, 175, 175, 175, 185, 192, 199, 202, 211, 228, 243, 261, 268, 268, 277, 280, 280, 298, 308, 310, 323, 324, 327, 336, 345, 346 (×2), 348, 358, 379, 383, 409, 423, 423, 454, 469, 472, 480, 482, 493, 499, 500, 516, 517, 519, 526, 533, 555, 558; ζ = 1/4*: 40, 47, 70, 90, 104, 122, 123, 132, 147, 155, 162, 165, 166, 175, 179, 188 (×2), 196, 206, 215, 226, 252, 253, 259, 260, 280, 287, 290, 299, 307, 308, 316, 321, 328, 337, 338, 338, 346, 358, 373, 381, 385, 410, 417, 437, 451, 457, 470, 478, 488, 490, 494, 498, 511, 522, 524, 526, 544, 551, 559; ζ = 1/2: 74 (×2), 88 (×2), 109 (×2), 141 (×2), 143 (×2), 151 (×2), 172 (×2), 175 (×2), 191 (×2), 221 (×2), 234 (×2), 252 (×2), 271 (×2), 297 (×2), 302 (×2), 316 (×2), 320 (×2), 326 (×2), 343 (×2), 374 (×2), 393 (×2), 410 (×2), 435 (×2), 467 (×2), 480 (×2), 500 (×2), 503 (×2), 516 (×2), 540 (×2), 558 (×2).", "Along (0, 0, ζ), ζ = 0: 0 (×3), 85, 103, 114, 140, 144, 147, 153, 154, 161, 170, 175, 175, 175, 192, 202, 211, 211, 228, 245, 268, 268, 275, 277, 280, 292, 298, 308, 310, 324, 327, 332, 332, 336, 345, 346, 348, 356, 358, 379, 409, 423, 454, 469, 469, 475, 480, 482, 497, 499, 500, 514, 516, 517, 519, 533, 550, 558; ζ = 1/4*: 45, 54, 97, 101, 102, 109, 114, 129, 130, 136, 153, 154, 160, 171, 192, 193, 203, 212, 217, 224, 231, 242, 259, 268, 271, 275, 282, 291, 292, 304, 306, 314, 325, 334, 339, 345, 352, 354, 361, 364, 367, 385, 397, 414, 435, 439, 449, 459, 461, 491, 498, 500, 512, 519, 521, 529, 543, 546, 554, 561; ζ = 1/2: 75 (×2), 92 (×2), 93 (×2), 111 (×2), 133 (×2), 157 (×2), 180 (×2), 193 (×2), 220 (×2), 226 (×2), 239 (×2), 250 (×2), 259 (×2), 292 (×2), 293 (×2), 315 (×2), 325 (×2), 355 (×2), 361 (×2), 367 (×2), 382 (×2), 403 (×2), 425 (×2), 429 (×2), 468 (×2), 508 (×2), 512 (×2), 538 (×2), 557 (×2), 561 (×2)."]}, "run_times": {"this_calculation": ["PBEsol single point (20 atoms, 36 k-points, spin-polarised): 9 s on 4 vCPUs (AMD EPYC).", "PBEsol single point, 83 runs (spin-polarised): from 17 s (20 atoms, 200 k-points) to 8.9 min (40 atoms, 128 k-points) on 16 vCPUs, summing to 4.0 h.", "PBEsol relaxation (20 atoms, 90 k-points, spin-polarised, 7 steps): 70 s on 16 vCPUs (Intel Xeon).", "PBEsol single point with band energies, 2 runs (20 atoms, 200 k-points, spin-polarised): 28 s (bands at 181 k-points) and 33 s (bands at 40 k-points) on 16 vCPUs.", "PBEsol DFPT permittivity and Born charges with their ground state (20 atoms, 200 k-points, 1,680-point k-mesh for the field's response in a reduced basis, spin-polarised): 24 min on 32 vCPUs (AMD EPYC).", "phonopy, phonon spectrum and thermal properties from given force constants (20 atoms): 8 s on 4 vCPUs (Intel Xeon).", "phonopy, phonon dispersion from given force constants (20 atoms): 2 s on 4 vCPUs (Intel Xeon).", "Together these used 77 vCPU-hours."]}}